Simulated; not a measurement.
{"formula": "Ba2Gd2O5", "space_group": "P4mm", "property": "electric field gradients and quadrupole couplings", "method": {"name": "r²SCAN", "program": "dft", "known_error": "In our tests on 74 crystals, none a known magnet or with a U, 83 quadrupole couplings lay typically 10% from the measured ones, but small ones can be far off, and in four salts with nearly degenerate d orbitals Fe's Mössbauer splittings were mostly 1.6 to 3 times too large."}, "notes": ["The gradients are for atoms at rest. Vzz is the tensor's principal value of largest size. A coupling is the size of eQVzz/h, for the isotope's tabulated quadrupole moment Q (Stone, IAEA, INDC(NDS)-0833, 2021). A site's number counts its element's sites in the structure's order.", "Spin–orbit coupling is left out, which can move the gradients at and beside Gd. In our tests it moved some heavy elements' by next to nothing, and Bi's in Bi₂Se₃ by over half.", "The gradient at Gd1 and Gd2 is less sure than the known error says: in our tests on three metals, Gd's was 0.4 to 1.6 times the measured one.", "The gradients are those of the magnetic state, whose order, uneven filling of the orbitals or slight distortion can give a site a gradient or an asymmetry that the structure's symmetry forbids. Where it makes a site's atoms differ, the largest is given. An NQR line leaves out the hyperfine field of that order, which would split it.", "The remaining notes are on the crystal's structure and ground state.", "The gap in r²SCAN is typically 20 to 30% too narrow, by our tests.", "r²SCAN can choose the wrong magnetic order, or give one to a crystal that really has none."], "caution": "The crystal's structure or ground state is in some doubt; see the notes after the results.", "structure": {"cell": {"a": 4.452, "c": 8.591}, "sites": [["Ba", "1a", 0, 0, 0], ["Ba", "1a", 0, 0, 0.4594], ["Gd", "1b", 0.5, 0.5, 0.1974], ["Gd", "1b", 0.5, 0.5, 0.6958], ["O", "1b", 0.5, 0.5, 0.9467], ["O", "2c", 0.5, 0, 0.2131], ["O", "2c", 0.5, 0, 0.6284]], "relaxed_in": "r²SCAN", "starting_structure": "a calculated one from the Alexandria database"}, "values": {"sites": {"Ba1": {"Vzz_1e21_V_per_m2": 3.24, "asymmetry": 0.0, "isotope": "137Ba", "quadrupole_coupling_size_MHz": 18.5, "highest_NQR_line_MHz": 9.26}, "Ba2": {"Vzz_1e21_V_per_m2": -3.23, "asymmetry": 0.0, "isotope": "137Ba", "quadrupole_coupling_size_MHz": 18.5, "highest_NQR_line_MHz": 9.23}, "Gd1": {"Vzz_1e21_V_per_m2": 47.5, "asymmetry": 0.0, "isotope": "155Gd", "quadrupole_coupling_size_MHz": 1458, "highest_NQR_line_MHz": 729}, "Gd2": {"Vzz_1e21_V_per_m2": 19.3, "asymmetry": 0.0, "isotope": "155Gd", "quadrupole_coupling_size_MHz": 593, "highest_NQR_line_MHz": 296}, "O1": {"Vzz_1e21_V_per_m2": -2.03, "asymmetry": 0.0, "Vzz_axis": "along c (towards a neighbouring Gd)", "isotope": "17O", "quadrupole_coupling_size_MHz": 1.25, "highest_NQR_line_MHz": 0.376}, "O2": {"Vzz_1e21_V_per_m2": -4.1, "asymmetry": 0.43, "Vzz_axis": "at right angles to c (towards a neighbouring Gd)", "isotope": "17O", "quadrupole_coupling_size_MHz": 2.54, "highest_NQR_line_MHz": 0.736}, "O3": {"Vzz_1e21_V_per_m2": 2.16, "asymmetry": 0.53, "Vzz_axis": "along c", "isotope": "17O", "quadrupole_coupling_size_MHz": 1.34, "highest_NQR_line_MHz": 0.383}}}, "ground_state": {"method": "r²SCAN", "program": "dft", "energy_above_hull_meV_per_atom": 105, "magnetic_order": "antiferromagnetic"}, "notes_on_the_results": {"notes": ["By Löwdin's projections, O1's p orbital along the axis of Vzz holds 1.62 electrons, and the two across it 1.66 each on average; O2's p orbital along the axis of Vzz holds 1.69 electrons, and the two across it 1.65 each on average; O3's p orbital along the axis of Vzz holds 1.65 electrons, and the two across it 1.66 each on average. These counts move charge from anions to cations, so they compare only between sites with like neighbours, and to about 0.03 electron. In our tests an imbalance of under 0.2 electron followed the gradient poorly.", "The remaining notes are on the crystal's structure and ground state.", "Another structure of this formula, one built by analogy in space group Pbam, lies 55 meV per atom below the crystal."]}, "run_times": {"this_property": ["r²SCAN single point with electric field gradients (18 atoms, 108 k-points, spin-polarised): 38 s on 4 vCPUs (AMD EPYC).", "r²SCAN single point (18 atoms, 108 k-points, spin-polarised): 57 s on 4 vCPUs (AMD EPYC).", "Together these used 6.3 vCPU-minutes."]}}